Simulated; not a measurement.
{"formula": "K3Sr2OsO6", "space_group": "C2/m", "property": "Bader charges", "method": {"name": "r²SCAN, with Bader's analysis of the density", "program": "our DFT code", "known_error": "In our tests on over 100 crystals, our DFT code's and VASP's mean charges of an element differed by 0.01 e in the median, and by about 0.3 e at most, in perchlorates, where our DFT code's match a calculation with all the electrons."}, "notes": ["A Bader charge is not an oxidation state: in a salt it's usually smaller, and in an alloy it also counts how the atoms share the space.", "Our own script averages the atoms' charges, and gives any maximum of the density on a bond between two like atoms of a non-metal or metalloid to those atoms.", "The values leave out spin–orbit coupling.", "The remaining notes are on the crystal's structure and ground state.", "With spin–orbit coupling a gap in r²SCAN is usually too narrow, so it needn't be nearer the real one than the gap without.", "The magnetic orders were compared without spin–orbit coupling, which is strong on Os, and can change which is lowest.", "r²SCAN can choose the wrong magnetic order, or give one to a crystal that really has none."], "caution": "The crystal's structure or ground state is in some doubt; see the notes after the results.", "values": {"mean_charges_e": {"K": 0.81, "Sr": 1.56, "Os": 2.23, "O": -1.3}, "mean_basin_volumes_Å3": {"K": 19.0, "Sr": 16.8, "Os": 11.6, "O": 15.2}}, "structure": {"cell": {"a": 6.058, "b": 10.489, "c": 6.421, "beta": 108.48}, "sites": [["K", "2a", 0, 0, 0], ["K", "4g", 0, 0.337, 0], ["Sr", "4h", 0, 0.1669, 0.5], ["Os", "2d", 0, 0.5, 0.5], ["O", "4i", 0.2878, 0, 0.687], ["O", "8j", 0.2004, 0.3626, 0.6888]], "relaxed_in": "r²SCAN", "starting_structure": "a calculated one from the Alexandria database"}, "ground_state": {"method": "r²SCAN", "program": "our DFT code", "energy_above_hull_meV_per_atom": 11, "magnetic_order": "antiferromagnetic"}, "notes_on_the_results": {"notes": ["The remaining notes are on the crystal's structure and ground state.", "Without a U, the gap in r²SCAN of a compound with moments on an open d shell can be several times too narrow."]}, "run_times": {"this_property": ["Our DFT code, r²SCAN single point with Bader charges (24 atoms, 108 k-points, spin-polarised): 56 s on 16 vCPUs (Intel Xeon)."]}}